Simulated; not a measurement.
{"molecule": "ZnCl(Me-amd)", "what": "The cross section and rate for the ionisation of chloro(N,N'-dimethylacetamidinato)zinc by electrons, with its polarisability, in the gas", "formula": "C4H9ClN2Zn", "ligands": {"Me-amd": "N,N'-dimethylacetamidinato"}, "about": "Each species is calculated as one molecule in vacuum, in its lowest form found. Molecules are chosen to fill series, and some have never been made.", "series": ["The ions of Zn(Me-amd)X, in the gas", "The ions of ZnClX, in the gas", "The ions of ZnCl₂₋ₙ(Me-amd)ₙ, in the gas"], "method": {"structure": "The lowest form found of the neutral, a singlet, from starts that the learned potential OrbMol-v2 proposed. It was relaxed in ωB97X-D3(BJ), in PySCF.", "cross_section": "The binary-encounter-Bethe (BEB) model of Kim and Rudd (Phys. Rev. A 50, 3954), a formula with no fitted constant, on the binding and kinetic energies of Hartree–Fock orbitals from PySCF 2.15.1. Those are in def2-TZVP. The level with the largest share (100%) of the orbital that ωB97X-D3(BJ)'s ion lacks is moved to ωB97M-V's vertical ionisation energy, as is any that lies above that, and the others keep Hartree–Fock's energies, which are often too deep. The rates depend strongly on those levels, so they're rougher than the peak. It's the total over all the ions that a collision gives, but leaves out excitation followed by autoionisation. Orbitals of like energies are listed together. Atoms beyond Ne have that basis uncontracted, and SBKJC core potentials, after Huo and Kim (Chem. Phys. Lett. 319, 576). Ionisation from those cores is left out.", "on_G₀W₀'s_levels": "The same sum, on ωB97X-D3(BJ)'s orbitals in that basis, with their binding energies from PySCF's G₀W₀ (density-fitted, by analytic continuation), and with no level moved. Each estimates a band of the photoelectron spectrum, without spin–orbit coupling, though beyond about 20 eV a real band often breaks up into satellites. Levels that DFT puts deeper than 40 eV only keep DFT's energies, and are marked so. A level's make-up is Löwdin's, in the free atoms' orbitals.", "dipole_and_polarisability": "ωB97M-V without its VV10 term, in PySCF, with all electrons in x2c-TZVPPall and diffuse functions. The polarisability is the electronic part alone, from the dipole in small static fields."}, "checks_against_measurements": ["On 13 measured peak cross sections of main-group molecules (etchants, CO2 and halides of Si, Ga, Ge and Sn), BEB on Hartree–Fock's levels is off by a mean of 1.54 Å² (20.6%), and it misses the limits that were set beforehand (20% in values, 50% in their differences, and 85% of those with the right sign). Its mean signed error is -9.8%, and its largest is 3.71 Å². Its differences between related molecules are 38% off, and 10 of the 11 that are clearly not zero have the right sign. On those 13, BEB on G₀W₀'s levels is off by 22.7%, and misses the limits too. On 7 more (alcohols, oxides of nitrogen and C2H2), which are too few to judge, the two are off by 12.5% and 20.6%, or 16.1% and 19.5% with a rough value for SiMe4.", "The rates, and the cross sections away from the peak, aren't checked.", "On 240 measured photoelectron bands up to 20 eV, of 50 small closed-shell molecules with no metal (matched in order), G₀W₀ is off by a mean of 0.24 eV (1.6%) and at most 1.0 eV, which passes the limit of 3% that was set beforehand. On 58 measured first bands of closed shells, many with heavy atoms, G₀W₀ is off by a mean of 0.15 eV (1.3%) and at most 0.5 eV, which passes the limit of 3% that was set beforehand. Radicals' aren't checked.", "On 16 measured polarisabilities (of hydrides, halides, three metallocenes and OsO4), ωB97M-V is off by a mean of 0.31 Å³ (3.6%), which passes the limit of 6% that was set beforehand, as do its trends. It had no case like this one, so this counts as unchecked."], "vertical_ionisation_energy_eV": {"ωB97M-V": 8.04, "PBE0-D3(BJ)": 7.91, "r²SCAN-D4": 7.83, "B2GP-PLYP-D3(BJ)": 8.11}, "Hartree–Fock_orbitals_[binding_eV,kinetic_eV,electrons]": [[9.0, 45.6, 2, "moved to the ionisation energy"], [11.1, 38.7, 2], [11.4, 26.0, 2], [11.8, 40.1, 2], [12.2, 44.0, 2], [13.0, 34.0, 4], [14.9, 38.1, 2], [15.3, 33.2, 2], [15.7, 28.6, 4], [16.1, 27.0, 2], [17.3, 28.4, 2], [18.0, 40.7, 2], [18.0, 45.8, 2], [19.6, 50.0, 2], [21.6, 286.9, 10], [24.3, 50.8, 2], [26.4, 39.1, 2], [27.5, 38.3, 2], [27.9, 20.5, 2], [31.6, 50.7, 2], [34.8, 49.1, 2], [106.2, 151.0, 6], [158.4, 79.1, 2], [306.8, 436.0, 8], [422.9, 601.9, 4]], "BEB_cross_section_Å²": {"10 eV": 0.35, "12 eV": 0.854, "15 eV": 2.6, "20 eV": 6.42, "30 eV": 12.4, "50 eV": 17.8, "70 eV": 19.2, "100 eV": 19.0, "200 eV": 15.5, "500 eV": 9.47, "1000 eV": 5.87}, "its_peak": {"eV": 80, "Å²": 19.3}, "BEB_rate_coefficient_for_Maxwellian_electrons_m³_per_s": {"kT = 2 eV": {"value": 5.5e-16, "with_the_methods'_highest_and_lowest_ionisation_energies": [5.4e-16, 6.1e-16]}, "kT = 3 eV": {"value": 3.9e-15, "with_the_methods'_highest_and_lowest_ionisation_energies": [3.9e-15, 4.1e-15]}, "kT = 5 eV": {"value": 2.4e-14, "with_the_methods'_highest_and_lowest_ionisation_energies": [2.4e-14, 2.5e-14]}, "kT = 10 eV": {"value": 1.3e-13, "with_the_methods'_highest_and_lowest_ionisation_energies": [1.3e-13, 1.3e-13]}}, "on_G₀W₀'s_levels": {"G₀W₀_levels_[binding_eV,kinetic_eV,electrons,make-up]": [[8.3, 48.6, 2, "85% N 2p"], [10.3, 58.1, 2, "61% Cl 3p, 22% N 2p"], [10.8, 30.6, 2, "96% Cl 3p"], [10.9, 44.5, 2, "37% N 2p, 34% Cl 3p"], [11.2, 41.9, 2, "38% N 2p, 36% Cl 3p"], [12.0, 38.3, 2, "41% C 2p, 34% N 2p"], [12.4, 40.0, 2, "47% Cl 3p, 20% Zn 4s"], [13.9, 41.9, 2, "53% C 2p, 26% H 1s"], [14.4, 34.9, 2, "53% C 2p, 30% H 1s"], [14.7, 30.2, 4, "58% C 2p, 32% H 1s"], [15.0, 29.4, 2, "54% C 2p, 31% H 1s"], [15.9, 64.3, 2, "50% C 2p"], [16.0, 172.0, 2, "49% Zn 3d, 25% C 2p"], [16.4, 116.1, 2, "36% C 2p, 30% Zn 3d"], [16.8, 292.8, 4, "96% Zn 3d"], [17.0, 253.9, 2, "84% Zn 3d"], [17.2, 138.1, 2, "40% Zn 3d, 24% C 2p"], [17.2, 185.7, 2, "59% Zn 3d"], [17.7, 63.3, 2, "32% C 2p"], [21.5, 44.9, 2, "31% C 2s, 29% H 1s"], [23.3, 39.1, 2, "39% C 2s, 25% H 1s"], [23.6, 18.1, 2, "91% Cl 3s"], [24.1, 39.5, 2, "49% C 2s, 25% H 1s"], [26.8, 51.0, 2, "44% N 2s, 25% C 2p"], [29.5, 49.7, 2, "42% N 2s, 34% C 2s"], [90.4, 150.3, 6, "100% Zn 3p", "DFT's"], [137.6, 78.7, 2, "99% Zn 3s", "DFT's"], [280.7, 435.5, 8, "99% C 1s", "DFT's"], [391.9, 601.4, 4, "100% N 1s", "DFT's"]], "BEB_cross_section_Å²": {"10 eV": 0.268, "12 eV": 1.03, "15 eV": 3.08, "20 eV": 7.39, "30 eV": 13.7, "50 eV": 19.4, "70 eV": 20.8, "100 eV": 20.6, "200 eV": 17.1, "500 eV": 10.5, "1000 eV": 6.56}, "its_peak": {"eV": 80, "Å²": 20.9}, "BEB_rate_coefficient_for_Maxwellian_electrons_m³_per_s": {"kT = 2 eV": 6e-16, "kT = 3 eV": 4.4e-15, "kT = 5 eV": 2.7e-14, "kT = 10 eV": 1.4e-13}, "agreement": "Its first level, at 8.30 eV, is 3% above ωB97M-V's vertical ionisation energy. Its peak is 9% above that on Hartree–Fock's levels, and its rate at kT = 3 eV is 13% above theirs."}, "in_ωB97M-V": {"dipole_moment_D": 5.6, "mean_polarisability_Å³": 15.5}, "atoms_in_ωB97X-D3(BJ)_Å": "Zn 0.000 0.000 0.000; Cl 1.083 -1.698 0.680; C -2.774 1.447 1.076; N -1.598 1.189 0.275; C -1.233 1.929 -0.766; C -1.977 3.134 -1.269; N -0.116 1.489 -1.339; C 0.478 2.129 -2.490; H -3.710 1.384 0.491; H -2.835 0.688 1.868; H -2.745 2.434 1.571; H -2.870 3.351 -0.671; H -2.279 2.974 -2.315; H -1.315 4.013 -1.252; H -0.194 2.132 -3.368; H 1.387 1.582 -2.774; H 0.772 3.176 -2.288", "run_times": ["ωB97X-D3(BJ) relaxations of a neutral species, with its vibrations, and its single points in four functionals and with spin–orbit coupling, and its ions at that structure, its Hartree–Fock orbitals and its dipole in small fields, in PySCF (17 atoms): 989 s on 8 vCPUs (AMD EPYC).", "ωB97X-D3(BJ) single points of a neutral and its cation, with the neutral's Hartree–Fock orbitals and G0W0 levels, in PySCF (17 atoms): 188 s on 8 vCPUs (AMD EPYC)."]}